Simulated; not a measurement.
{"formula": "Sr5Np5O18", "space_group": "P-1", "property": "magnetic ground state among collinear orders", "method": {"name": "r²SCAN+U (U = 1 eV on Np)", "program": "dft", "known_error": "Our tests don't give its error for the magnetic order of a compound of Np or Pu, and it can choose the wrong order, or give one to a crystal that really has none."}, "notes": ["The moments are spins alone, and a site's is that within a sphere whose radius is about 0.4 of its atom's shortest bond.", "A label such as Np1 counts that element's sites, in the structure's order.", "The values with spin–orbit coupling rest on a further run, with no atom moved and the spins started along c. All the others leave it out. A small change in an actinide's spin doesn't show that the coupling matters little.", "The moments on neptunium are the spins alone, without the orbital moment, which opposes the spin and is usually as large or larger. The real moments on neptunium, and their order, may be quite different, or they may vanish.", "With spin–orbit coupling a gap in r²SCAN+U is usually too narrow, so it needn't be nearer the real one than the gap without."], "caution": "Some of these results are doubtful; see the notes after them.", "structure": {"cell": {"a": 6.981, "b": 7.657, "c": 8.66, "alpha": 99.73, "beta": 97.71, "gamma": 107.58}, "sites": [["Sr", "1a", 0, 0, 0], ["Sr", "2i", 0.1982, 0.396, 0.4189], ["Sr", "2i", 0.4034, 0.8067, 0.806], ["Np", "1c", 0, 0.5, 0], ["Np", "2i", 0.2124, 0.9223, 0.4164], ["Np", "2i", 0.3799, 0.3027, 0.8059], ["O", "2i", 0.02, 0.6701, 0.849], ["O", "2i", 0.0192, 0.7282, 0.1687], ["O", "2i", 0.1354, 0.151, 0.5899], ["O", "2i", 0.1752, 0.7158, 0.5325], ["O", "2i", 0.2473, 0.1091, 0.2826], ["O", "2i", 0.3305, 0.557, 0.0054], ["O", "2i", 0.3338, 0.1034, 0.9305], ["O", "2i", 0.4553, 0.499, 0.6836], ["O", "2i", 0.5003, 0.8935, 0.3479]], "relaxed_in": "r²SCAN+U (U = 1 eV on Np)", "starting_structure": "a guess, made by putting other elements into another crystal's structure, and relaxing or resizing it with learned potentials"}, "values": {"magnetic_order": "ferromagnetic", "kind_of_order_is_decided_in_this_method": false, "net_moment_μB_per_formula_unit": 9.0, "magnetisation_T": 0.25, "site_moments_μB": {"Np1": 1.04, "Np2": 1.72, "Np3": 1.72, "O1": -0.06, "O2": -0.05, "O4": -0.09, "O5": -0.09, "O6": -0.05, "O7": -0.09, "O8": -0.09}, "with_spin_orbit": {"sizes_of_spin_moments_μB": {"Np": {"from": 0.96, "to": 1.61}}, "net_spin_moment_μB_per_formula_unit": 8.5}, "without_it_on_the_same_k_points": {"sizes_of_spin_moments_μB": {"Np": {"from": 1.04, "to": 1.72}}, "net_spin_moment_μB_per_formula_unit": 9.0}, "list_of_orders": [{"order": "spins opposed in all of the Np2–Np2 pairs at 3.82 Å, all of the Np2–Np3 pairs at 3.85 Å, none of the Np1–Np3 pairs at 4.13 Å, none of the Np1–Np2 pairs at 4.17 Å, none of the Np2–Np3 pairs at 4.25 Å and all at 6.49 Å", "energy_meV_per_magnetic_atom": -0.5}, {"order": "spins opposed in all of the Np2–Np2 pairs at 3.82 Å, all of the Np2–Np3 pairs at 3.85 Å, none of the Np1–Np3 pairs at 4.13 Å, none of the Np1–Np2 pairs at 4.17 Å, none of the Np2–Np3 pairs at 4.25 Å and none at 6.49 Å", "energy_meV_per_magnetic_atom": -0.5}, {"order": "spins opposed in none of the Np2–Np2 pairs at 3.82 Å, none of the Np2–Np3 pairs at 3.85 Å, none of the Np1–Np3 pairs at 4.13 Å, none of the Np1–Np2 pairs at 4.17 Å, none of the Np2–Np3 pairs at 4.25 Å and all at 6.49 Å", "energy_meV_per_magnetic_atom": -0.2}, {"order": "parallel spins", "energy_meV_per_magnetic_atom": 0}, {"order": "spins opposed in none of the Np2–Np2 pairs at 3.82 Å, all of the Np2–Np3 pairs at 3.85 Å, none of the Np1–Np3 pairs at 4.13 Å, all of the Np1–Np2 pairs at 4.17 Å, all of the Np2–Np3 pairs at 4.25 Å and none at 6.49 Å", "energy_meV_per_magnetic_atom": 1.6}]}, "ground_state": {"method": "r²SCAN+U", "program": "dft", "energy_above_hull_meV_per_atom": 0}, "notes_on_the_results": {"notes": ["By their coarse meshes of k-points, the list's energies can be several meV off.", "The magnetic order is undecided, since the lowest states are too close to rank with confidence. One of them has opposed spins and no net moment, and the values are for another. The pairs that O bridges at over 140° are Np–O–Np at 4.17 Å (143°) and 4.25 Å (142°).", "No state is clearly lower than this one, of those found from 40 collinear starts. The list's distances and energies, per Np, are from rougher runs with fewer k-points, on the structure relaxed from parallel spins. With the full k-points, and relaxed only where that promised a gain, the best other state lies 0.4 meV per Np lower. That is so slight that parallel spins are shown by convention. The gap depends on the order: in r²SCAN+U and on the same k-points, another state, with opposed spins and no net moment, has a gap that is 0.12 eV wider. In the rougher runs, an opposed order at +0.2 meV per Np has a gap in r²SCAN+U that is 0.22 eV wider than parallel spins'. The list leaves out further states, from +0.2 up.", "The electrons with a U may settle in several states, and this is the lowest that a search found in this cell."]}}